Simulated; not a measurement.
{"formula": "SrLaMgTaO6", "space_group": "Pc", "property": "point defect", "of": {"defect": "Li on Sr's site"}, "method": {"name": "r²SCAN supercell at one k-point, searched from several starting structures in PBEsol, corrected for its size, and set against HSE06's band edges", "program": "VASP 6.6.1, with our DFT code for the band edges and the permittivity, and pydefect 0.10.1 for the correction", "known_error": "Twenty-four acceptors' levels were 0.26 eV from measured ones on average, and mostly too deep, and localised holes were up to 0.8 eV too deep; formation energies were 0.5 eV off for Schottky and Frenkel pairs, nearly all in halides, and a like calculation of neutral oxygen vacancies was 0.8 eV off."}, "notes": ["Charges from +3 to −1 were calculated, in a supercell of 80 atoms whose images lie 11.3 Å apart. There, at one mean-value k-point, away from Γ, VASP relaxed 16 defect structures with PBEsol, and then, with r²SCAN, the best at each charge that the defect held. A relaxation stops, often at its first step in the second functional, once it is predicted to gain under 4 meV more in the first or 8 meV in the second, and that gain is counted. One that runs out of steps may have up to 50 meV left. The size correction (after Kumagai and Oba) uses a static permittivity of 23 to 25 by axis.", "Its structure at a charge of +1 isn't described here, and may differ by bonds that are broken or made. Only the nearest neighbours are listed, so longer bonds may be left out. In such a compound of Ta, HSE06's gap may be too wide as well as too narrow, and the levels' depths err with it. The edges' error also passes into the formation energies of charged states, and of those with a shallow or localised carrier.", "The remaining notes are on the crystal's structure and ground state.", "In a wide-gap oxide of Ti, V, Nb, Ta, Mo or W, the gap in r²SCAN is typically 0 to 15% below the measured edge of absorption, by our tests."], "caution": "Some of these results are doubtful; see the notes after them.", "structure": {"cell": {"a": 5.629, "b": 5.666, "c": 9.751, "beta": 125.24}, "sites": [["Sr", "2a", 0, 0.2248, 0], ["La", "2a", 0.4856, 0.2854, 0.4982], ["Mg", "2a", 0.2448, 0.248, 0.7501], ["Ta", "2a", 0.7448, 0.247, 0.2497], ["O", "2a", 0.0004, 0.4804, 0.7882], ["O", "2a", 0.068, 0.0427, 0.2914], ["O", "2a", 0.4407, 0.4652, 0.2169], ["O", "2a", 0.5013, 0.0345, 0.7092], ["O", "2a", 0.5651, 0.2691, 0.0067], ["O", "2a", 0.9074, 0.2355, 0.4943]], "relaxed_in": "r²SCAN", "starting_structure": "a calculated one from the Materials Project"}, "values": {"host_band_gap_eV": 5.8, "stable_charges": null, "transition_levels": [{"charges": "+2/+1", "above_valence_band_eV": null, "below_conduction_band_eV": null}, {"charges": "+1/0", "above_valence_band_eV": null, "below_conduction_band_eV": null}, {"charges": "0/-1", "above_valence_band_eV": 1.1, "below_conduction_band_eV": 4.7, "kind": "hole localised at the defect"}], "formation_energy_with_fermi_level_at_valence_band_top_eV": {"+2": 0.83, "+1": null, "0": 2.07, "-1": 3.18}, "formation_energy_with_fermi_level_in_mid_gap_eV": 0.28, "growth_for_these_energies": {"favours_the_defect": "most", "chemical_potentials_from_elements_at_0_K_eV": {"Li": -2.8, "Sr": -5.86}, "in_equilibrium_with": ["O₂ gas at 1000 K and 1 bar", "solid La₃Mg₂TaO₉ from the Materials Project", "solid MgO from the Materials Project", "solid LaTaO₄ from the Materials Project", "solid Li₃TaO₄ from the Materials Project"]}, "unpaired_electrons": {"+2": 1, "+1": 0, "0": 1, "-1": 0}, "capture_of_a_carrier": {"charge_before": 0, "captures": "electron", "zero_phonon_line_eV": 4.7, "relaxation_energy_eV": 1.26, "mean_phonon_energy_meV": 49, "huang_rhys_factor": 25.8, "classical_barrier_to_nonradiative_capture_eV": 2.36, "emission_peak_if_radiative_eV": 3.44, "emission_width_at_300_K_eV": 0.68}}, "ground_state": {"method": "r²SCAN", "program": "our DFT code", "energy_above_hull_meV_per_atom": 0, "magnetic_order": "none"}, "notes_on_the_results": {"notes": ["Aligned by the mean electrostatic potential, HSE06's valence-band top lies 0.75 eV below r²SCAN's, and its conduction-band bottom 0.41 eV above r²SCAN's, whose gap is 4.65 eV with the supercell's settings. These values leave out spin–orbit coupling, which narrows the ground state's gap by 0.04 eV. Unless it is said below, a deep level stays put while those edges move, so its depth changes by that edge's shift.", "The charges' crossing (+2/−1) lies 0.78 eV above the valence-band top. At the level (0/−1) the hole is localised on a single O (one with 2 La, 1 Li, 1 Mg and 1 Ta neighbours). Its energy is taken from the orbital that it empties, in the distorted cell with that orbital filled, since r²SCAN would spread it out, and moves with the valence-band top from r²SCAN to HSE06.", "At a charge of −1, it has 4 O at 2.14 to 2.26 Å, where Sr had 8 O at 2.50 to 2.83 Å (of which 5 O are now 3.28 to 3.58 Å away), and lies 0.9 Å off the site. At a charge of +2, with one unpaired electron and 71% of the atoms' spin on two O, it has 4 O at 1.99 to 2.84 Å, where Sr had 8 O at 2.50 to 2.83 Å (of which 4 O are now 3.01 to 3.42 Å away), and lies 0.6 Å off the site, and one O atom has moved 1.6 Å off its site, and two O have formed a bond of 1.42 Å. At a charge of 0 the defect has the localised hole. 73% of its orbital is on one O, with 10% on another O nearby. The first O's bond to Ta, of 1.98 Å, lengthens by 0.17 Å, its bond to Mg, of 2.11 Å, hardly changes, its bond to Li, of 2.15 Å, lengthens by 1.11 Å, and its 2 bonds to La, of 2.65 to 2.81 Å, lengthen by 0.01 Å. The O moves 0.35 Å relative to those neighbours.", "At a charge of 0 the defect can capture an electron from the conduction-band bottom, which frees 4.70 eV. The atoms then move, by 4.2 amu^½ Å in mass-weighted distance, and give 1.26 eV to phonons, so the emission peaks at 3.44 eV. Of that relaxation, 0.35 eV is the correction for the cell's size, mostly for the ions' polarisation beyond it. The motion and its forces are only those within the cell. By the forces that set off that motion, the phonons' mean energy is 49 meV, and so the Huang–Rhys factor is 26. That makes the band 0.58 eV wide at half its height in the cold, and 0.68 eV at 300 K. The two states' parabolas cross 2.4 eV up, which is the classical barrier to capture without light. Any error in HSE06's gap passes into these energies. Stiff modes rule the phonons' mean energy, so the Huang–Rhys factor is a lower bound. The electron is taken from its band's edge, though by this method it first traps itself in this crystal, by 0.68 eV, which would lower the zero-phonon line by as much. In our tests in GaN, this method's emission peaks were 0.15 to 0.9 eV too low.", "Much of the conduction-band bottom lies on La, whose 4f levels r²SCAN misplaces, so the defect's levels are less sure than usual.", "The closed shell at a charge of +1 came out unstable beside a stable open one, from whose structure it wasn't started. So a lower form or spin of it may have been missed, and its energy and levels aren't settled. By this method a hole also traps itself in the perfect crystal, by 0.72 eV, so no more than the rest of its depth binds it to the defect.", "These numbers aren't settled, and are only for information. The charges that came out stable are +2, 0 and −1. With the Fermi level at the valence-band top, the formation energy came out at 1.70 eV at a charge of +1. Counted from the valence-band top, the runs put the level (+2/0) at 0.62 eV.", "O₂ is taken as no richer than at 1000 K and 1 bar, and all else is at 0 K. With the Fermi level less than 2.62 eV below the conduction-band bottom its energy is below zero, so it would form until it had pushed the Fermi level back."]}, "run_times": {"this_property": ["Our DFT code, r²SCAN single point (20 atoms, 36 k-points): 13 s on 4 vCPUs (Intel Xeon).", "Our DFT code, HSE06 single point with band energies (20 atoms, 24 k-points, bands at 2 k-points): 91 s on 16 vCPUs (AMD EPYC).", "Our DFT code, r²SCAN single point with band energies (20 atoms, 80 k-points, bands at 4 k-points): 25 s on 4 vCPUs (Intel Xeon).", "Our DFT code, r²SCAN DFPT Γ-point phonons, permittivity and Born charges with their ground state (20 atoms, 36 k-points, further k-points of its own for the field's response): 65 s on 16 vCPUs (AMD EPYC).", "pydefect, finite-size charge corrections, 26 runs: 2 to 3 s each on 4 vCPUs, summing to 58 s.", "Its runs, timed or not, include those on the perfect crystal, and any on an element, but not those behind its hull of competing phases."]}}